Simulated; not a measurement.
{"formula": "Ca4GeN4", "space_group": "P-1", "property": "electronic permittivity and Born charges", "method": {"name": "HSE06 perturbation theory, with the ions held, on the structure from r²SCAN", "program": "dft", "known_error": "In our tests of HSE06 on 19 crystals without moments, the electronic permittivity was typically 2% from the measured one, and at worst 35% too low."}, "notes": ["The indices and the reflectance, at normal incidence, hold well below the gap and above the vibrations, and the polarisability is by Clausius and Mossotti's relation. A single permittivity is a mean over directions, and the single index and the reflectance follow from the mean electronic permittivity. The principal indices are listed lowest first, and the birefringence is their spread.", "Tensors have x along a and y in the plane of a and b, and a Born tensor is that of the atom at its site's listed position, with a row for each direction of the field. An element's sites are numbered in the structure's order.", "The structure's stability wasn't tested in HSE06.", "The remaining notes are on the crystal's structure and ground state.", "The gap in r²SCAN is typically 20 to 30% too narrow, by our tests."], "caution": "The crystal's structure or ground state is in some doubt; see the notes after the results.", "values": {"electronic_permittivity": 5.11, "refractive_index": 2.26, "principal_refractive_indices": [2.231, 2.254, 2.296], "birefringence": 0.066, "reflectance_below_the_gap": 0.149, "electronic_polarisability_Å3_per_formula_unit": 18.9, "electronic_permittivity_tensor": [[5.25, -0.08, 0.03], [-0.08, 5.0, -0.01], [0.03, -0.01, 5.09]], "born_charges_e": [{"site": "Ca1", "mean": 2.26, "tensor": [[2.24, -0.24, -0.06], [-0.1, 2.26, 0], [-0.11, -0.12, 2.3]]}, {"site": "Ca2", "mean": 2.26, "tensor": [[2.52, 0.06, 0.08], [0.06, 1.86, -0.22], [0.06, -0.2, 2.38]]}, {"site": "Ca3", "mean": 2.23, "tensor": [[2.29, -0.04, -0.02], [-0.17, 2.24, 0.1], [0.19, 0.21, 2.16]]}, {"site": "Ca4", "mean": 2.24, "tensor": [[2.08, 0.03, -0.01], [0.07, 2.5, 0.27], [-0.06, 0.24, 2.14]]}, {"site": "Ge", "mean": 2.74, "tensor": [[2.93, -0.1, 0.28], [-0.05, 2.73, -0.06], [0.28, -0.07, 2.57]]}, {"site": "N1", "mean": -2.98, "tensor": [[-2.99, 0.44, 0.17], [0.35, -2.97, -0.43], [0.15, -0.37, -2.97]]}, {"site": "N2", "mean": -2.91, "tensor": [[-3.14, 0.04, -0.39], [-0.12, -2.56, -0.12], [-0.65, -0.22, -3.04]]}, {"site": "N3", "mean": -2.95, "tensor": [[-3.33, -0.4, 0.21], [-0.37, -2.72, 0.1], [0.29, 0.22, -2.79]]}, {"site": "N4", "mean": -2.9, "tensor": [[-2.59, 0.2, -0.26], [0.33, -3.36, 0.37], [-0.15, 0.3, -2.75]]}]}, "structure": {"cell": {"a": 5.884, "b": 6.026, "c": 8.759, "alpha": 71.83, "beta": 80.01, "gamma": 68.28}, "sites": [["Ca", "2i", 0.2183, 0.4362, 0.3299], ["Ca", "2i", 0.2328, 0.9558, 0.1095], ["Ca", "2i", 0.2676, 0.7813, 0.5197], ["Ca", "2i", 0.2719, 0.5088, 0.9317], ["Ge", "2i", 0.279, 0.1535, 0.7478], ["N", "2i", 0.0233, 0.2923, 0.8944], ["N", "2i", 0.1008, 0.1718, 0.5815], ["N", "2i", 0.4721, 0.3666, 0.6937], ["N", "2i", 0.4867, 0.8296, 0.855]], "relaxed_in": "r²SCAN", "starting_structure": "a calculated one from the Open Quantum Materials Database"}, "ground_state": {"method": "r²SCAN", "program": "dft", "energy_above_hull_meV_per_atom": 16, "magnetic_order": "none"}, "notes_on_the_results": {"notes": ["The remaining notes are on the crystal's structure and ground state.", "The crystal lies 16 meV per atom above another structure of this formula, one from the Materials Project in space group P2_1/c."]}, "run_times": {"this_property": ["HSE06 single point (18 atoms, 18 k-points): 23 s on 16 vCPUs (Intel Xeon).", "HSE06 DFPT permittivity and Born charges with their ground state (18 atoms, 18 k-points, further k-points of its own for the field's response): 2.9 min on 16 vCPUs (AMD EPYC).", "Together these used 53 vCPU-minutes."]}}